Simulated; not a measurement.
{"formula": "NbGeSb", "space_group": "P4/nmm", "property": "plasma frequency and Fermi velocity", "method": {"name": "r²SCAN", "program": "The DFT code and BoltzTraP2 26.3.1", "known_error": "In our tests on 28 metals, its plasma frequencies missed the measured ones by 13% in the median and were mostly too high, most of all in the magnets Fe and FeSn, at 1.7 and 2.6 times the measured."}, "notes": ["BoltzTraP2 interpolated the bands from 1092 irreducible k-points. The sums over the Fermi surface are at 300 K, without spin–orbit coupling. The plasma frequency is Drude's, unscreened. All electrons are taken to have one mean free path λ, which isn't calculated. Correlations that make electrons heavier are left out."], "values": {"plasma_frequency_eV": 2.17, "rms_fermi_velocity_1e5_m_per_s": 3.88, "resistivity_times_mean_free_path_1e-16_ohm_m2": 45.9, "lowest_plasma_frequency_eV": 2.01, "highest_plasma_frequency_eV": 2.24, "resistivity_times_mean_free_path_along_best_axis_1e-16_ohm_m2": 41.4, "resistivity_times_mean_free_path_along_worst_axis_1e-16_ohm_m2": 58.7}, "structure": {"origin_choice": 2, "cell": {"a": 3.731, "c": 8.243}, "sites": [["Nb", "2c", 0.25, 0.25, 0.2455], ["Ge", "2a", 0.75, 0.25, 0], ["Sb", "2c", 0.25, 0.25, 0.6133]], "relaxed_in": "r²SCAN", "starting_structure": "a calculated one from the Materials Project"}, "ground_state": {"method": "r²SCAN", "program": "dft", "energy_above_hull_meV_per_atom": 0, "magnetic_order": "none"}, "notes_on_the_results": {"notes": ["The plasma frequency is 2.24 eV in the ab plane and 2.01 along c, with a root mean square of 2.17. On their own k-mesh, these sums have 0.23 states per eV and atom at the Fermi level.", "The resistivity times λ is 41.4 × 10⁻¹⁶ Ω m² in the ab plane and 58.7 along c, with a harmonic mean of 45.9."]}, "run_times": {"this_property": ["r²SCAN single point with band energies, 2 runs (6 atoms, 384 k-points): 10 s (bands at 75 k-points) and 11 s (bands at 180 k-points) on 4 vCPUs (AMD EPYC).", "r²SCAN single point with band energies, 5 runs (6 atoms, 384 k-points): from 6 s (bands at 320 k-points) to 11 s (bands at 1,092 k-points) on 16 vCPUs (AMD EPYC), summing to 40 s.", "BoltzTraP2, band interpolation and Boltzmann transport, 4 runs (6 atoms, 6 bands): from 5 s (75 irreducible k-points) to 15 s (1,092 irreducible k-points) on 4 vCPUs (AMD EPYC), summing to 30 s.", "Together these used 14 vCPU-minutes."]}}